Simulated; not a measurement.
{"molecule": "Rh(EtCp)", "what": "How (ethylcyclopentadienyl)rhodium ionises, takes up an electron and breaks into ions, in the gas", "formula": "C7H9Rh", "ligands": {"EtCp": "ethylcyclopentadienyl"}, "about": "Each species is calculated as one molecule in vacuum, in its lowest form found. Molecules are chosen to fill series, and some have never been made.", "series": ["The ions of M(EtCp), in the gas", "The ions of RhX, in the gas", "The ions of Rh(EtCp)(C2H4)ₙ, in the gas", "The ions of Rh(EtCp)(CO)ₙ, in the gas", "Ions by the loss of EtCp from M(EtCp), in the gas", "Ions by the loss of X from RhX, in the gas", "Ions by the loss of EtCp from Rh(EtCp)(C2H4)ₙ, in the gas", "Ions by the loss of EtCp from Rh(EtCp)(CO)ₙ, in the gas"], "method": {"program": "PySCF 2.15.1, with density fitting. Our own code converges most of its orbitals, by direct minimisation, moves the atoms, and does some of its sums in a faster order.", "structures": "Relaxed in ωB97X-D3(BJ) and def2-TZVP (def2-SVP on C and H past 12 atoms), with core potentials beyond Kr, and with diffuse s and p functions for an anion. Differences of its forces gave the harmonic vibrations. Hirshfeld's charges and spins rest on spherical, spin-restricted Hartree–Fock atoms in their ground configurations, with fractional fillings.", "search": "A neutral's shapes, conformers and spins were searched with the learned potential OrbMol-v2, and then with DFT. Each ion was relaxed in its likely spins, first in def2-SVP, from the neutral's structure, from forms that the potential proposed and, with up to 8 atoms, from stretched and bent ones. It's the lowest form that any start reached, even if its bonds changed. Other isomers weren't searched for, and may lie lower.", "energies": "Differences of single points on those structures, with all electrons and scalar relativity (X2C), in x2c-TZVPPall with diffuse s, p and d functions (on H, x2c-TZVPall with a diffuse s). Each electronic state is the lowest found in ωB97X-D3(BJ), and the other methods start from it. Open shells are unrestricted, and so is a singlet where that was found to lower it. The main method is ωB97M-V, whose VV10 term is added after convergence, and B2GP-PLYP is a double hybrid. Each species has the spin that is lowest in ωB97M-V, unless all three other functionals put another lower. PBE0, and r²SCAN more so, tend to spread a hole or an extra electron too widely, which makes such ions too stable. An anion counts only if it holds its electron, in ωB97M-V and at its own structure, since the energy of one that doesn't depends on the basis.", "CCSD(T)": "On BHandHLYP's determinant of the same state, in x2c-QZVPPall with diffuse s to f functions (on H, x2c-TZVPPall with diffuse s and p). The empty orbitals are cut to the natural ones with fillings over about 10⁻⁴, and MP2 adds the rest. The valence is correlated, with the outer core of groups 1 to 12 and the filled d shell of groups 13 and 14. It isn't extrapolated to a complete basis.", "shared_terms": "Every method's value includes the same spin–orbit shift, from two-component X2C with Boettger's screening, in a split-valence basis, with 30% exact and 70% non-collinear Slater exchange, whose spin part is scaled where a transition metal's spin would otherwise change. In tests that scaling itself lowered a state by up to 0.14 eV (2% of an ionisation energy), and which states had it isn't recorded. The shift can also miss much of a degenerate level's lowering, which matters most in small radicals of heavy metals. Adiabatic values and thresholds are for 0 K, with the same unscaled zero-point energies. Vertical ones have none. An affinity is positive where the anion lies below the neutral.", "neutrals_whose_search_was_refined_in_PBE0-D3(BJ)_in_dft": ["Rh(EtCp)", "EtCp"]}, "checks_against_measurements": ["On 24 measured vertical ionisation energies of transition metals' compounds (d⁰ and d¹⁰ halides and oxides, metallocenes and two carbonyls), ωB97M-V is off by a mean of 0.22 eV (2.3%), which passes the limit of 5% that was set beforehand, as do its trends. It had no case like this one, so this counts as unchecked.", "On 23 measured adiabatic ionisation energies of transition metals' compounds (small oxides, carbonyls, Cp compounds and three monofluorides), ωB97M-V is off by a mean of 0.22 eV (2.9%), which passes the limit of 5% that was set beforehand, as do its trends. It had no case like this one, so this counts as unchecked.", "On 36 measured adiabatic electron affinities of transition metals' compounds (mostly oxides and carbonyls, with only two halides), ωB97M-V is off by a mean of 0.20 eV (9.8%), which passes the limit of 12% that was set beforehand, as do its trends. It had no case like this one, so this counts as unchecked.", "On 14 measured vertical detachment energies (two thirds of them of metal halides' closed-shell anions), ωB97M-V is off by a mean of 0.13 eV (2.7%), but that is too few to judge. It gave no value for 1 more. Its mean signed error is -2.0%, and its largest is 0.22 eV. Its differences between related molecules are 17% off, and 5 of the 5 that are clearly not zero have the right sign. The other methods' mean errors are PBE0-D3(BJ) 11.1% on 14, r²SCAN-D4 15.0% on 14, B2GP-PLYP-D3(BJ) 5.4% on 14, CCSD(T) 1.2% on 14.", "On 16 measured thresholds of dissociative ionisation (of halomethanes, three hydrides and three carbonyls), ωB97M-V is off by a mean of 0.25 eV (2.1%), which passes the limit of 3% that was set beforehand, as do its trends. It had no case like this one, so this counts as unchecked.", "Vertical affinities and the other thresholds have no check of their own."], "check_of_the_search": "120 of these molecules, of up to 25 atoms, were drawn at random and calculated again from other starts, with twice the search. Of 63 main-group ones, 59 kept their ionisation energies and adiabatic affinity within 0.05 eV (about 0.5% of an ionisation energy), and in 1 a value changed by over 0.2 eV or only one search found the ion. Of 57 with a transition metal, 54 kept their ionisation energies and adiabatic affinity within 0.05 eV (about 0.5% of an ionisation energy), and in none a value changed by over 0.2 eV or only one search found the ion.", "check_in_a_second_code": "Psi4 1.11 repeated ωB97M-V's single points for 56 small molecules drawn at random, from its own first guess and with no search for the electronic state. Of 99 adiabatic ionisation energies and affinities, 88 agree within 0.02 eV (about 0.2% of an ionisation energy, or 1% of an affinity), and 9 differ by over 0.1 eV. In 8 of those Psi4's total energies are the higher, as they would be if it stopped in a higher state. The median difference is 0.3 meV. ", "doubts": ["One determinant may give only part of the spin–orbit lowering of the free Rh, so thresholds that produce it may be too high.", "One determinant may give only part of the spin–orbit lowering of the free Rh⁺, so thresholds that produce it may be too high.", "One determinant may give only part of the spin–orbit lowering of the free Rh⁻, so thresholds that produce it may be too high.", "Some of these results are doubtful; see the notes after them."], "ionisation": {"vertical_ionisation_energy": {"eV": {"ωB97M-V": 6.46, "PBE0-D3(BJ)": 6.44, "r²SCAN-D4": 6.36, "B2GP-PLYP-D3(BJ)": 6.52, "CCSD(T)": 6.37}, "agreement": "They agree on its sign, and span 0.16 eV (2% of ωB97M-V's).", "of_which_eV": {"spin–orbit": -0.02}}, "adiabatic_ionisation_energy": {"eV": {"ωB97M-V": 6.28, "PBE0-D3(BJ)": 6.24, "r²SCAN-D4": 6.17, "B2GP-PLYP-D3(BJ)": 6.13, "CCSD(T)": 6.17}, "agreement": "They agree on its sign, and span 0.15 eV (2% of ωB97M-V's).", "of_which_eV": {"zero-point": 0.01, "spin–orbit": 0.0}}, "the_ion's_relaxation_from_the_neutral's_structure_in_ωB97M-V_eV": -0.21, "the_orbital_that_is_emptied_in_ωB97M-V": {"percent_on": {"C 2p": 51, "Rh 4d": 44}, "rms_radius_Å": 1.9, "without_that_electron_it_is_a": "doublet"}}, "attachment": {"vertical_electron_affinity": {"eV": {"ωB97M-V": 0.44, "PBE0-D3(BJ)": 0.59, "r²SCAN-D4": 0.76, "B2GP-PLYP-D3(BJ)": 0.6, "CCSD(T)": 0.74}, "agreement": "They agree on its sign, and span 0.32 eV (73% of ωB97M-V's).", "of_which_eV": {"spin–orbit": 0.0}}, "adiabatic_electron_affinity": {"eV": {"ωB97M-V": 0.52, "PBE0-D3(BJ)": 0.63, "r²SCAN-D4": 0.79, "B2GP-PLYP-D3(BJ)": 0.63, "CCSD(T)": 0.77}, "agreement": "They agree on its sign, and span 0.27 eV (52% of ωB97M-V's).", "of_which_eV": {"zero-point": 0.03, "spin–orbit": 0.0}}, "anion's_vertical_detachment_energy": {"eV": {"ωB97M-V": 0.53, "PBE0-D3(BJ)": 0.68, "r²SCAN-D4": 0.84, "B2GP-PLYP-D3(BJ)": 0.68, "CCSD(T)": 0.83}, "agreement": "They agree on its sign, and span 0.31 eV (58% of ωB97M-V's).", "of_which_eV": {"spin–orbit": 0.0}}, "the_ion's_relaxation_from_the_neutral's_structure_in_ωB97M-V_eV": -0.04, "the_extra_electron's_orbital_in_the_relaxed_anion_in_ωB97M-V": {"percent_on": {"Rh 5s": 84, "beyond the free atoms' filled and partly filled shells": 12}, "rms_radius_Å": 2.5, "without_that_electron_it_is_a": "triplet"}}, "breaking": {"a_threshold_is": "The least energy that an electron has to bring, for two parts at rest in their lowest forms. An ion can appear later than that, since no barrier or rate of breaking is calculated, and attachment happens only at the molecule's resonances, which aren't calculated either. A negative threshold means that the step gives out energy. To break a bond into neutrals or an ion pair, an electron usually has to excite the molecule first, which can take several eV more than the energy given. Only the breaks that are listed were calculated, and another, such as one within a ligand or the loss of H2 or HX, may need less.", "breaks": [{"parts": [{"species": "Rh", "name": "rhodium atom", "spins": {"Rh": "quartet", "Rh⁺": "triplet", "Rh⁻": "triplet"}, "in_ωB97M-V_eV": {"adiabatic ionisation energy": 7.11, "adiabatic electron affinity": 1.0}}, {"species": "EtCp", "name": "ethylcyclopentadienyl radical", "spins": {"EtCp": "doublet", "EtCp⁺": "triplet", "EtCp⁻": "singlet"}, "in_ωB97M-V_eV": {"adiabatic ionisation energy": 7.92, "adiabatic electron affinity": 1.67}}], "thresholds": [{"bond dissociation energy at 0 K": "Rh(EtCp) → Rh + EtCp", "eV": {"ωB97M-V": 3.22, "PBE0-D3(BJ)": 3.0, "r²SCAN-D4": 3.05, "B2GP-PLYP-D3(BJ)": 3.18, "CCSD(T)": 3.28}, "agreement": "They agree on its sign, and span 0.28 eV (9% of ωB97M-V's).", "of_which_eV": {"zero-point": -0.09, "spin–orbit": -0.05}}, {"dissociative ionisation": "e⁻ + Rh(EtCp) → Rh⁺ + EtCp + 2 e⁻", "eV": {"ωB97M-V": 10.33, "PBE0-D3(BJ)": 10.52, "r²SCAN-D4": 10.75, "B2GP-PLYP-D3(BJ)": 10.58, "CCSD(T)": 10.72}, "agreement": "They agree on its sign, and span 0.42 eV (4% of ωB97M-V's).", "of_which_eV": {"zero-point": -0.09, "spin–orbit": -0.06}, "dissociation_energy_of_Rh(EtCp)⁺_into_these_in_ωB97M-V_eV": 4.05}, {"dissociative ionisation": "e⁻ + Rh(EtCp) → Rh + EtCp⁺ + 2 e⁻", "eV": {"ωB97M-V": 11.15, "PBE0-D3(BJ)": 10.82, "r²SCAN-D4": 10.81, "B2GP-PLYP-D3(BJ)": 10.99, "CCSD(T)": 11.29}, "agreement": "They agree on its sign, and span 0.48 eV (4% of ωB97M-V's).", "of_which_eV": {"zero-point": -0.06, "spin–orbit": -0.05}, "dissociation_energy_of_Rh(EtCp)⁺_into_these_in_ωB97M-V_eV": 4.87}, {"dissociative attachment": "e⁻ + Rh(EtCp) → Rh⁻ + EtCp", "eV": {"ωB97M-V": 2.22, "PBE0-D3(BJ)": 2.09, "r²SCAN-D4": 2.04, "B2GP-PLYP-D3(BJ)": 2.21, "CCSD(T)": 2.15}, "agreement": "They agree on its sign, and span 0.18 eV (8% of ωB97M-V's).", "of_which_eV": {"zero-point": -0.09, "spin–orbit": -0.06}, "dissociation_energy_of_Rh(EtCp)⁻_into_these_in_ωB97M-V_eV": 2.74}, {"dissociative attachment": "e⁻ + Rh(EtCp) → Rh + EtCp⁻", "eV": {"ωB97M-V": 1.56, "PBE0-D3(BJ)": 1.39, "r²SCAN-D4": 1.47, "B2GP-PLYP-D3(BJ)": 1.45, "CCSD(T)": 1.56}, "agreement": "They agree on its sign, and span 0.17 eV (11% of ωB97M-V's).", "of_which_eV": {"zero-point": -0.11, "spin–orbit": -0.05}, "dissociation_energy_of_Rh(EtCp)⁻_into_these_in_ωB97M-V_eV": 2.08}, {"ion pair": "e⁻ + Rh(EtCp) → Rh⁺ + EtCp⁻ + e⁻", "eV": {"ωB97M-V": 8.67, "PBE0-D3(BJ)": 8.91, "r²SCAN-D4": 9.18, "B2GP-PLYP-D3(BJ)": 8.85, "CCSD(T)": 8.99}, "agreement": "They agree on its sign, and span 0.51 eV (6% of ωB97M-V's).", "of_which_eV": {"zero-point": -0.11, "spin–orbit": -0.06}}]}], "notes": ["In ωB97M-V the lowest dissociative ionisation here is e⁻ + Rh(EtCp) → Rh⁺ + EtCp + 2 e⁻, at 10.33 eV. It's the lowest in the other methods too.", "In ωB97M-V the lowest dissociative attachment here is e⁻ + Rh(EtCp) → Rh + EtCp⁻, at 1.56 eV. It's the lowest in the other methods too."]}, "structures": [{"species": "Rh(EtCp)", "spin": "triplet", "⟨S²⟩_in_ωB97M-V": 2.01, "spins_relaxed": ["singlet", "triplet"], "electronic_energies_of_other_low_spins_over_this_one_eV": {"singlet": {"ωB97M-V": 0.25, "PBE0-D3(BJ)": 0.26, "r²SCAN-D4": 0.23, "B2GP-PLYP-D3(BJ)": 0.25, "note": "This is a mixture of spins (⟨S²⟩ is 1.00 in ωB97M-V), so the pure singlet's gap may differ much. It's probably about twice as large."}}, "in_ωB97X-D3(BJ)": {"parts": [{"part": "Rh", "count": 1, "Hirshfeld_charge_e": 0.23, "Hirshfeld_spin": 1.58}, {"part": "EtCp", "count": 1, "distances_Å": {"Rh–C": [2.246, 2.247, 2.25, 2.255, 2.256]}, "Hirshfeld_charge_e": -0.23, "Hirshfeld_spin": 0.42}], "zero_point_energy_eV": 3.815, "atoms_Å": "Rh 0.000 0.000 0.000; C -0.720 1.089 -1.827; C -1.791 1.045 -0.873; C -3.156 0.443 -1.080; C -3.132 -0.956 -1.697; C -1.356 1.768 0.287; C -0.031 2.255 0.050; C 0.362 1.835 -1.259; H -0.743 0.669 -2.833; H -3.749 1.117 -1.724; H -3.677 0.412 -0.109; H -2.577 -1.656 -1.050; H -2.639 -0.953 -2.682; H -4.152 -1.349 -1.835; H -1.959 1.951 1.177; H 0.558 2.870 0.730; H 1.304 2.073 -1.752"}}, {"species": "Rh(EtCp)⁺", "spin": "doublet", "⟨S²⟩_in_ωB97M-V": 0.76, "spins_relaxed": ["doublet", "quartet"], "starts_relaxed": {"by the learned potential": 26, "by DFT": 4}, "in_ωB97X-D3(BJ)": {"parts": [{"part": "Rh", "count": 1, "Hirshfeld_charge_e": 0.54, "Hirshfeld_spin": 0.78}, {"part": "EtCp", "count": 1, "distances_Å": {"Rh–C": [2.111, 2.139, 2.183, 2.198, 2.207]}, "Hirshfeld_charge_e": 0.46, "Hirshfeld_spin": 0.22}], "zero_point_energy_eV": 3.827, "atoms_Å": "Rh 0.000 0.000 0.000; C -0.558 1.250 -1.720; C -1.623 1.139 -0.723; C -2.957 0.494 -0.954; C -2.826 -0.954 -1.437; C -1.186 1.798 0.482; C 0.181 2.110 0.301; C 0.555 1.812 -1.084; H -0.611 0.898 -2.750; H -3.499 1.098 -1.701; H -3.542 0.539 -0.024; H -2.301 -1.581 -0.693; H -2.287 -1.024 -2.394; H -3.819 -1.404 -1.582; H -1.775 1.929 1.390; H 0.844 2.553 1.047; H 1.537 1.990 -1.525"}}, {"species": "Rh(EtCp)⁻", "spin": "quartet", "⟨S²⟩_in_ωB97M-V": 3.76, "spins_relaxed": ["doublet", "quartet"], "electronic_energies_of_other_low_spins_over_this_one_eV": {"doublet": {"ωB97M-V": 0.25, "PBE0-D3(BJ)": 0.35, "r²SCAN-D4": 0.41, "B2GP-PLYP-D3(BJ)": 0.37, "note": "This is a mixture of spins (⟨S²⟩ is 1.75 in ωB97M-V), so the pure doublet's gap may differ much."}}, "starts_relaxed": {"by the learned potential": 36, "by DFT": 6}, "in_ωB97X-D3(BJ)": {"parts": [{"part": "Rh", "count": 1, "Hirshfeld_charge_e": -0.35, "Hirshfeld_spin": 2.58}, {"part": "EtCp", "count": 1, "distances_Å": {"Rh–C": [2.315, 2.316, 2.318, 2.328, 2.331]}, "Hirshfeld_charge_e": -0.65, "Hirshfeld_spin": 0.42}], "zero_point_energy_eV": 3.781, "atoms_Å": "Rh 0.000 0.000 0.000; C -0.081 2.206 0.707; C 0.767 2.139 -0.442; C 2.221 2.537 -0.482; C 3.072 1.693 -1.433; C -0.043 1.724 -1.546; C -1.379 1.534 -1.077; C -1.404 1.834 0.316; H 0.235 2.505 1.707; H 2.629 2.458 0.540; H 2.307 3.604 -0.767; H 2.725 1.793 -2.474; H 2.997 0.628 -1.162; H 4.132 1.998 -1.401; H 0.295 1.590 -2.575; H -2.231 1.219 -1.681; H -2.276 1.785 0.969"}}], "notes_on_the_results": {"doubts": ["ωB97M-V is 0.39 eV from CCSD(T) for e⁻ + Rh(EtCp) → Rh⁺ + EtCp + 2 e⁻, so the main value is unsure.", "CCSD(T) is unsure, since its triples move it by 0.65 eV for e⁻ + Rh(EtCp) → Rh⁺ + EtCp + 2 e⁻.", "The doublet of Rh lies too close to its quartet to be sure of its spin.", "The methods disagree on the spin of EtCp⁺: the singlet is lower in ωB97M-V, by up to 0.08 eV. The relaxed EtCp⁺ is taken as the triplet in every method.", "In the reference determinant of B2GP-PLYP-D3(BJ), Rh(EtCp)⁺ at the neutral's structure is a mixture of spins (⟨S²⟩ is 1.08, against 0.75 for a pure doublet), which makes B2GP-PLYP-D3(BJ) less sure."]}, "run_times": ["ωB97X-D3(BJ) relaxations of a neutral species, with its vibrations, and its single points in four functionals and with spin–orbit coupling, and its ions at that structure, its Hartree–Fock orbitals and its dipole in small fields, in PySCF, 2 runs (16 to 17 atoms): 939 to 2,021 s each on 8 vCPUs (AMD EPYC).", "CCSD(T) in a quadruple-zeta basis, in PySCF, 6 runs (17 atoms): 7,458 to 18,553 s each on 32 vCPUs (AMD EPYC, Intel Xeon).", "search over the ions' shapes, conformers and spins, with the learned potential OrbMol-v2, 2 runs (16 to 17 atoms): 62 to 136 s each on 4 vCPUs (AMD EPYC).", "ωB97X-D3(BJ) relaxations of a cation, with its vibrations, and its single points in four functionals and with spin–orbit coupling, in PySCF, 2 runs (16 to 17 atoms): 622 to 876 s each on 8 vCPUs (AMD EPYC).", "ωB97X-D3(BJ) relaxations of an anion, with its vibrations, and its single points in four functionals and with spin–orbit coupling, in PySCF, 2 runs (16 to 17 atoms): 391 to 2,226 s each on 8 vCPUs (AMD EPYC, Intel Xeon).", "ωB97X-D3(BJ) relaxations of a neutral species, with its vibrations, and its single points in four functionals and with spin–orbit coupling, and its ions at that structure, its Hartree–Fock orbitals and its dipole in small fields, in PySCF (1 atoms): 111 s on 4 vCPUs (AMD EPYC).", "CCSD(T) in a quadruple-zeta basis, in PySCF, 3 runs (1 atoms): 29 to 63 s each on 4 vCPUs (AMD EPYC).", "ωB97X-D3(BJ) relaxations of a cation, with its vibrations, and its single points in four functionals and with spin–orbit coupling, in PySCF (1 atoms): 38 s on 4 vCPUs (AMD EPYC).", "ωB97X-D3(BJ) relaxations of an anion, with its vibrations, and its single points in four functionals and with spin–orbit coupling, in PySCF (1 atoms): 69 s on 4 vCPUs (AMD EPYC).", "CCSD(T) in a quadruple-zeta basis, in PySCF, 6 runs (16 atoms): 254 to 2,076 s each on 16 vCPUs (AMD EPYC, Intel Xeon)."]}